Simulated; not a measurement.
{"series": "A free film of monoclinic (P2₁/c) ZrO2 with (100) faces, 6 layers of cations thick, at its crystal's own lattice, with n × (O replaced by 2 F) on each face of the cell", "what_changes": "the number n", "about": "These values are gathered from the members' own records, and the series may have further members that aren't given here. A pair of members is compared in the methods that have both. The methods disagree on it if two put it in opposite orders, each by more than any stated margin, and it's otherwise too close to tell if one is within that margin. Signs are counted likewise. A percentage is null where the mean size is within the margin. Agreement between methods doesn't show that they're right.", "quantities": [{"quantity": "the mean surface energy of its two faces, against free HF and H2O at 0 K, in J/m²", "methods_and_checks": ["Single points, in VASP unless another code is named, on r²SCAN+rVV10 structures that the learned potential PET-MAD searched, at 0 K with static nuclei. One-shot HSE06 is HSE06's energy and levels on r²SCAN+rVV10's orbitals, without self-consistency. It hasn't been checked against measurements. A search with twice the effort, from another seed, found a lower form, by over 0.02 J/m², in 3 of 34 films with an ending or moved ions that keep their phase. The largest gain was 0.09 J/m², or 8% of their mean surface energy. The records give the forms so found, but a film with no such start may have missed as much."], "members": [{"member": "n = 1", "r²SCAN+rVV10": 0.493, "r²SCAN": 0.308, "PBEsol": 0.33, "LDA": 0.418, "one-shot HSE06": 0.304, "HSE06": 0.299}, {"member": "n = 2", "note": "It lies on another cut of the crystal than the one that breaks the fewest bonds, on which it ended higher or left its phase. Like films may lie on either cut, and a difference between them can be mainly due to that. The bare film that its change counts from lies on another cut of the crystal, so that change includes rearranging the film from one cut to the other.", "r²SCAN+rVV10": -1.324, "r²SCAN": -1.462, "PBEsol": -1.225, "LDA": -1.359, "one-shot HSE06": -1.343, "HSE06": -1.348}], "agreement": {"margin": 0.02, "all methods": {"on_each_member's_sign": {"agree": 2, "disagree": 0}, "on_each_pair's_order": {"agree": 1, "disagree": 0}}, "r²SCAN against r²SCAN+rVV10": {"on_each_member's_sign": {"agree": 2, "disagree": 0}, "on_each_pair's_order": {"agree": 1, "disagree": 0}, "mean_difference": -0.161, "mean_absolute_difference_as_percent_of_the_mean_size": 17.8, "mean_absolute_difference_in_changes_between_members_as_percent_of_their_mean_size": 2.6}, "PBEsol against r²SCAN+rVV10": {"on_each_member's_sign": {"agree": 2, "disagree": 0}, "on_each_pair's_order": {"agree": 1, "disagree": 0}, "mean_difference": -0.032, "mean_absolute_difference_as_percent_of_the_mean_size": 14.4, "mean_absolute_difference_in_changes_between_members_as_percent_of_their_mean_size": 14.4}, "LDA against r²SCAN+rVV10": {"on_each_member's_sign": {"agree": 2, "disagree": 0}, "on_each_pair's_order": {"agree": 1, "disagree": 0}, "mean_difference": -0.055, "mean_absolute_difference_as_percent_of_the_mean_size": 6.1, "mean_absolute_difference_in_changes_between_members_as_percent_of_their_mean_size": 2.2}, "one-shot HSE06 against r²SCAN+rVV10": {"on_each_member's_sign": {"agree": 2, "disagree": 0}, "on_each_pair's_order": {"agree": 1, "disagree": 0}, "mean_difference": -0.104, "mean_absolute_difference_as_percent_of_the_mean_size": 11.4, "mean_absolute_difference_in_changes_between_members_as_percent_of_their_mean_size": 9.4}, "HSE06 against r²SCAN+rVV10": {"on_each_member's_sign": {"agree": 2, "disagree": 0}, "on_each_pair's_order": {"agree": 1, "disagree": 0}, "mean_difference": -0.109, "mean_absolute_difference_as_percent_of_the_mean_size": 12.0, "mean_absolute_difference_in_changes_between_members_as_percent_of_their_mean_size": 9.4}}}, {"quantity": "the film's energy over the compound's usual crystal, against free HF and H2O at 0 K, in meV per cation", "methods_and_checks": ["Single points, in VASP unless another code is named, on r²SCAN+rVV10 structures that the learned potential PET-MAD searched, at 0 K with static nuclei. One-shot HSE06 is HSE06's energy and levels on r²SCAN+rVV10's orbitals, without self-consistency. It hasn't been checked against measurements. A search with twice the effort, from another seed, found a lower form, by over 0.02 J/m², in 3 of 34 films with an ending or moved ions that keep their phase. The largest gain was 0.09 J/m², or 8% of their mean surface energy. The records give the forms so found, but a film with no such start may have missed as much."], "members": [{"member": "n = 1", "r²SCAN+rVV10": 141.9, "r²SCAN": 88.8, "PBEsol": 95.1, "LDA": 120.5, "one-shot HSE06": 87.5, "HSE06": 86.2}, {"member": "n = 2", "note": "It lies on another cut of the crystal than the one that breaks the fewest bonds, on which it ended higher or left its phase. Like films may lie on either cut, and a difference between them can be mainly due to that. The bare film that its change counts from lies on another cut of the crystal, so that change includes rearranging the film from one cut to the other.", "r²SCAN+rVV10": -381.5, "r²SCAN": -421.3, "PBEsol": -352.9, "LDA": -391.6, "one-shot HSE06": -386.8, "HSE06": -388.3}], "agreement": {"margin": 3.0, "all methods": {"on_each_member's_sign": {"agree": 2, "disagree": 0}, "on_each_pair's_order": {"agree": 1, "disagree": 0}}, "r²SCAN against r²SCAN+rVV10": {"on_each_member's_sign": {"agree": 2, "disagree": 0}, "on_each_pair's_order": {"agree": 1, "disagree": 0}, "mean_difference": -46.5, "mean_absolute_difference_as_percent_of_the_mean_size": 17.7, "mean_absolute_difference_in_changes_between_members_as_percent_of_their_mean_size": 2.5}, "PBEsol against r²SCAN+rVV10": {"on_each_member's_sign": {"agree": 2, "disagree": 0}, "on_each_pair's_order": {"agree": 1, "disagree": 0}, "mean_difference": -9.1, "mean_absolute_difference_as_percent_of_the_mean_size": 14.4, "mean_absolute_difference_in_changes_between_members_as_percent_of_their_mean_size": 14.4}, "LDA against r²SCAN+rVV10": {"on_each_member's_sign": {"agree": 2, "disagree": 0}, "on_each_pair's_order": {"agree": 1, "disagree": 0}, "mean_difference": -15.8, "mean_absolute_difference_as_percent_of_the_mean_size": 6.0, "mean_absolute_difference_in_changes_between_members_as_percent_of_their_mean_size": 2.2}, "one-shot HSE06 against r²SCAN+rVV10": {"on_each_member's_sign": {"agree": 2, "disagree": 0}, "on_each_pair's_order": {"agree": 1, "disagree": 0}, "mean_difference": -29.9, "mean_absolute_difference_as_percent_of_the_mean_size": 11.4, "mean_absolute_difference_in_changes_between_members_as_percent_of_their_mean_size": 9.4}, "HSE06 against r²SCAN+rVV10": {"on_each_member's_sign": {"agree": 2, "disagree": 0}, "on_each_pair's_order": {"agree": 1, "disagree": 0}, "mean_difference": -31.3, "mean_absolute_difference_as_percent_of_the_mean_size": 11.9, "mean_absolute_difference_in_changes_between_members_as_percent_of_their_mean_size": 9.3}}}, {"quantity": "the film's gap, in eV", "methods_and_checks": ["Single points, in VASP unless another code is named, on r²SCAN+rVV10 structures that the learned potential PET-MAD searched, at 0 K with static nuclei. One-shot HSE06 is HSE06's energy and levels on r²SCAN+rVV10's orbitals, without self-consistency. The crystals' ionisation energies in HSE06, one-shot or self-consistent, against 9 from photoemission on oxides and GaN: 7% off on average (our mark is 10%), and 3 are too large in size; the changes between them are 71% off (mark 50%), and 24 of 27 go the right way. This missed our marks. A search with twice the effort, from another seed, found a lower form, by over 0.02 J/m², in 3 of 34 films with an ending or moved ions that keep their phase. The largest gain was 0.09 J/m², or 8% of their mean surface energy. The records give the forms so found, but a film with no such start may have missed as much. One-shot gaps are wider than self-consistent ones by 10% in TiO2, 32% in CeO2, and within 5% of them in our other compounds that had both."], "members": [{"member": "n = 1", "r²SCAN+rVV10": 4.3, "one-shot HSE06": 5.48, "HSE06": 5.38}, {"member": "n = 2", "note": "It lies on another cut of the crystal than the one that breaks the fewest bonds, on which it ended higher or left its phase. Like films may lie on either cut, and a difference between them can be mainly due to that. The bare film that its change counts from lies on another cut of the crystal, so that change includes rearranging the film from one cut to the other.", "r²SCAN+rVV10": 4.24, "one-shot HSE06": 5.43, "HSE06": 5.33}], "agreement": {"margin": 0.05, "all methods": {"on_each_member's_sign": {"agree": 2, "disagree": 0}, "on_each_pair's_order": {"agree": 0, "disagree": 0, "too_close_to_tell": 1}}, "one-shot HSE06 against r²SCAN+rVV10": {"on_each_member's_sign": {"agree": 2, "disagree": 0}, "on_each_pair's_order": {"agree": 0, "disagree": 0, "too_close_to_tell": 1}, "mean_difference": 1.19, "mean_absolute_difference_as_percent_of_the_mean_size": 27.8, "mean_absolute_difference_in_changes_between_members_as_percent_of_their_mean_size": 16.7}, "HSE06 against r²SCAN+rVV10": {"on_each_member's_sign": {"agree": 2, "disagree": 0}, "on_each_pair's_order": {"agree": 0, "disagree": 0, "too_close_to_tell": 1}, "mean_difference": 1.08, "mean_absolute_difference_as_percent_of_the_mean_size": 25.4, "mean_absolute_difference_in_changes_between_members_as_percent_of_their_mean_size": 16.7}}}, {"quantity": "the crystal's ionisation energy through the film's faces, as their mean, in eV", "methods_and_checks": ["Single points, in VASP unless another code is named, on r²SCAN+rVV10 structures that the learned potential PET-MAD searched, at 0 K with static nuclei. One-shot HSE06 is HSE06's energy and levels on r²SCAN+rVV10's orbitals, without self-consistency. The crystals' ionisation energies in HSE06, one-shot or self-consistent, against 9 from photoemission on oxides and GaN: 7% off on average (our mark is 10%), and 3 are too large in size; the changes between them are 71% off (mark 50%), and 24 of 27 go the right way. This missed our marks. A search with twice the effort, from another seed, found a lower form, by over 0.02 J/m², in 3 of 34 films with an ending or moved ions that keep their phase. The largest gain was 0.09 J/m², or 8% of their mean surface energy. The records give the forms so found, but a film with no such start may have missed as much. One-shot gaps are wider than self-consistent ones by 10% in TiO2, 32% in CeO2, and within 5% of them in our other compounds that had both."], "members": [{"member": "n = 1", "r²SCAN+rVV10": 8.96, "one-shot HSE06": 9.69, "HSE06": 9.77}, {"member": "n = 2", "note": "It lies on another cut of the crystal than the one that breaks the fewest bonds, on which it ended higher or left its phase. Like films may lie on either cut, and a difference between them can be mainly due to that. The bare film that its change counts from lies on another cut of the crystal, so that change includes rearranging the film from one cut to the other.", "r²SCAN+rVV10": 7.96, "one-shot HSE06": 8.7, "HSE06": 8.71}], "agreement": {"margin": 0.05, "all methods": {"on_each_member's_sign": {"agree": 2, "disagree": 0}, "on_each_pair's_order": {"agree": 1, "disagree": 0}}, "one-shot HSE06 against r²SCAN+rVV10": {"on_each_member's_sign": {"agree": 2, "disagree": 0}, "on_each_pair's_order": {"agree": 1, "disagree": 0}, "mean_difference": 0.735, "mean_absolute_difference_as_percent_of_the_mean_size": 8.7, "mean_absolute_difference_in_changes_between_members_as_percent_of_their_mean_size": 1.0}, "HSE06 against r²SCAN+rVV10": {"on_each_member's_sign": {"agree": 2, "disagree": 0}, "on_each_pair's_order": {"agree": 1, "disagree": 0}, "mean_difference": 0.78, "mean_absolute_difference_as_percent_of_the_mean_size": 9.2, "mean_absolute_difference_in_changes_between_members_as_percent_of_their_mean_size": 6.0}}}, {"quantity": "the energy of the change from the bare film, against free HF and H2O at 0 K, in eV for each (O replaced by 2 F)", "methods_and_checks": ["Single points, in VASP unless another code is named, on r²SCAN+rVV10 structures that the learned potential PET-MAD searched, at 0 K with static nuclei. One-shot HSE06 is HSE06's energy and levels on r²SCAN+rVV10's orbitals, without self-consistency. It hasn't been checked against measurements. A search with twice the effort, from another seed, found a lower form, by over 0.02 J/m², in 3 of 34 films with an ending or moved ions that keep their phase. The largest gain was 0.09 J/m², or 8% of their mean surface energy. The records give the forms so found, but a film with no such start may have missed as much."], "members": [{"member": "n = 1", "r²SCAN+rVV10": -2.521, "r²SCAN": -2.459, "PBEsol": -2.19, "LDA": -2.419, "one-shot HSE06": -2.286, "HSE06": -2.29}, {"member": "n = 2", "note": "It lies on another cut of the crystal than the one that breaks the fewest bonds, on which it ended higher or left its phase. Like films may lie on either cut, and a difference between them can be mainly due to that. The bare film that its change counts from lies on another cut of the crystal, so that change includes rearranging the film from one cut to the other.", "r²SCAN+rVV10": -2.831, "r²SCAN": -2.76, "PBEsol": -2.439, "LDA": -2.746, "one-shot HSE06": -2.566, "HSE06": -2.569}], "agreement": {"margin": 0.03, "all methods": {"on_each_member's_sign": {"agree": 2, "disagree": 0}, "on_each_pair's_order": {"agree": 1, "disagree": 0}}, "r²SCAN against r²SCAN+rVV10": {"on_each_member's_sign": {"agree": 2, "disagree": 0}, "on_each_pair's_order": {"agree": 1, "disagree": 0}, "mean_difference": 0.0665, "mean_absolute_difference_as_percent_of_the_mean_size": 2.5, "mean_absolute_difference_in_changes_between_members_as_percent_of_their_mean_size": 2.9}, "PBEsol against r²SCAN+rVV10": {"on_each_member's_sign": {"agree": 2, "disagree": 0}, "on_each_pair's_order": {"agree": 1, "disagree": 0}, "mean_difference": 0.361, "mean_absolute_difference_as_percent_of_the_mean_size": 13.5, "mean_absolute_difference_in_changes_between_members_as_percent_of_their_mean_size": 19.7}, "LDA against r²SCAN+rVV10": {"on_each_member's_sign": {"agree": 2, "disagree": 0}, "on_each_pair's_order": {"agree": 1, "disagree": 0}, "mean_difference": 0.0935, "mean_absolute_difference_as_percent_of_the_mean_size": 3.5, "mean_absolute_difference_in_changes_between_members_as_percent_of_their_mean_size": 5.5}, "one-shot HSE06 against r²SCAN+rVV10": {"on_each_member's_sign": {"agree": 2, "disagree": 0}, "on_each_pair's_order": {"agree": 1, "disagree": 0}, "mean_difference": 0.25, "mean_absolute_difference_as_percent_of_the_mean_size": 9.3, "mean_absolute_difference_in_changes_between_members_as_percent_of_their_mean_size": 9.7}, "HSE06 against r²SCAN+rVV10": {"on_each_member's_sign": {"agree": 2, "disagree": 0}, "on_each_pair's_order": {"agree": 1, "disagree": 0}, "mean_difference": 0.246, "mean_absolute_difference_as_percent_of_the_mean_size": 9.2, "mean_absolute_difference_in_changes_between_members_as_percent_of_their_mean_size": 10.0}}}, {"quantity": "the mean surface stress, in N/m", "methods_and_checks": ["Single points, in VASP unless another code is named, on r²SCAN+rVV10 structures that the learned potential PET-MAD searched, at 0 K with static nuclei. One-shot HSE06 is HSE06's energy and levels on r²SCAN+rVV10's orbitals, without self-consistency. It hasn't been checked against measurements. A search with twice the effort, from another seed, found a lower form, by over 0.02 J/m², in 3 of 34 films with an ending or moved ions that keep their phase. The largest gain was 0.09 J/m², or 8% of their mean surface energy. The records give the forms so found, but a film with no such start may have missed as much."], "members": [{"member": "n = 1", "r²SCAN+rVV10": 0.6}, {"member": "n = 2", "note": "It lies on another cut of the crystal than the one that breaks the fewest bonds, on which it ended higher or left its phase. Like films may lie on either cut, and a difference between them can be mainly due to that. The bare film that its change counts from lies on another cut of the crystal, so that change includes rearranging the film from one cut to the other.", "r²SCAN+rVV10": 0.73}]}]}